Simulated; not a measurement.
{"formula": "FeZn5", "space_group": "Cm", "property": "orbital make-up of the electronic states", "method": {"name": "r²SCAN, with Löwdin's projections of the states", "program": "our DFT code", "known_error": "In our tests on 61 crystals, our DFT code and VASP agreed within 0.05 eV on a centre and 1 point on a share nine times in ten, but another choice of orbitals often changes a share by 10 to 60% of itself, and typically moves a centre by 0.1 eV, or by 0.3 for an early metal's d and 0.7 for a metal's p."}, "notes": ["Our DFT code projects the states on free atoms' orbitals, made orthogonal by Löwdin's method, and our own script averages over energy, so counts and shares are approximate.", "A shell's centre is the mean energy of the middle 80% of its filled states, over all its element's atoms, and its marks are the means around their 10% and 90% points. Its count includes its share of the bonds, so a formally empty shell has one too.", "In our tests against measurement (in arXiv:1505.05245 and arXiv:2007.11150), r²SCAN put the d states of Zn and Cd 1.6 to 3.2 eV too high.", "Energies are from the Fermi level, and states are counted down to −12 eV, or −17 for Zn 3d. A shell may have gaps between its marks, so its centre is a mean and needn't be a level. Weight in a distant band can pull a mark far out, and the centre too.", "Densities of states are of both spins, and are converged to about 5%, except beside narrow peaks and in dips. Those at the Fermi level are averaged over about 0.1 eV, so beside a steep edge they take in its tail.", "The remaining notes are on the crystal's structure and ground state.", "r²SCAN puts the magnetic metals Cr, Fe and Co too low in energy beside many of their compounds, so one that has been made can seem unstable, most of all where that element is among its competing phases.", "r²SCAN can give a metal moments that are too large, or that the real one lacks, and can choose the wrong order."], "caution": "Some of these results are doubtful; see the notes after them.", "values": {"filled_shells": {"Fe 3d": {"electrons_per_atom": 7.0, "centre_eV": -2.33, "lower_mark_eV": -4.1, "upper_mark_eV": -0.5}, "Zn 3d": {"electrons_per_atom": 10.0, "centre_eV": -7.83, "lower_mark_eV": -8.5, "upper_mark_eV": -7.2}}, "states_at_the_fermi_level_per_eV_per_atom": 0.37, "mean_states_per_eV_per_atom_in_ranges_from_the_fermi_level": {"−1.5 to 0 eV": 0.45, "−0.3 to 0 eV": 0.44, "0 to 0.3 eV": 0.28, "0 to 1.5 eV": 0.3}, "shares_at_the_fermi_level_percent": {"Fe 3d": 50, "Zn 3d": 2, "the rest": 49}, "states_at_the_fermi_level_per_eV_per_atom_of_its_element": {"Fe 3d": 1.1, "Zn 3d": 0.008}}, "structure": {"cell": {"a": 9.84, "b": 2.647, "c": 6.407, "beta": 103.81}, "sites": [["Fe", "2a", 0, 0, 0], ["Zn", "2a", 0.0589, 0, 0.6326], ["Zn", "2a", 0.3363, 0, 0.6748], ["Zn", "2a", 0.3967, 0, 0.2786], ["Zn", "2a", 0.6668, 0, 0.3383], ["Zn", "2a", 0.7267, 0, 0.9596]], "relaxed_in": "r²SCAN", "starting_structure": "a calculated one from the Alexandria database"}, "ground_state": {"method": "r²SCAN", "program": "our DFT code", "energy_above_hull_meV_per_atom": 31, "magnetic_order": "ferromagnetic", "kind_of_order_is_decided_in_this_method": false}, "notes_on_the_results": {"notes": ["Within 1.5 eV of the Fermi level the density of states, per eV and atom and averaged over about 0.1 eV, is highest (0.58) at −0.40 eV. Within 1.5 eV of the Fermi level it is lowest (0.24) at +0.85 eV.", "The rest of the states lies in shells that aren't named, such as most elements' outer s, or in no orbital, as between the atoms. At the Fermi level it is so large that the named shells are a poor description. Most metals' empty p shells aren't projected on, so their neighbours' counts and shares take in part of that weight.", "The remaining notes are on the crystal's structure and ground state.", "Another structure of this formula, one from Alexandria in space group Cmmm, lies 16 meV per atom below the crystal.", "The magnetic order is undecided, since the lowest states are too close to rank with confidence."]}, "run_times": {"this_property": ["Our DFT code, r²SCAN single point with density of states (6 atoms, 1,176 k-points, 7,436-point k-mesh for the density of states, spin-polarised): 4.7 min on 16 vCPUs (Intel Xeon)."]}}